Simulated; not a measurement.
{"material": "amorphous Si₀.₈Be₀.₂O₁.₈ on 4H-SiC", "family": "amorphous insulators on GaN and silicon carbide", "design": {"channel": "4H-SiC", "host": "Si", "guest": "Be", "share": 0.2, "nitrogen": 0}, "what": "one periodic stack of amorphous Si₀.₈Be₀.₂O₁.₈ and 4H-SiC(0001), with two interfaces", "formula": "Be8C120H24O84Si152", "method": "Quenched from the melt with the learned potential PET-MAD, and partly relaxed in r²SCAN with the channel's inner planes held. The barriers use this stack's line-up, HSE06 edges for the channel, and dielectric-dependent PBE0 edges for the vibrating glass. The channel is two mirrored halves, whose backs are capped with hydrogen and face each other across a gap.", "check_against_measurements": {"summary": "Barriers for holes were compared with 18 photoemission values from three groups, mostly of simple oxides on GaN. A change of insulator within one group's values was 0.63 eV off, against 1.03 eV for predicting no change, but among the metal oxides alone it was hardly better than predicting no change. Barriers for electrons failed the same check (1.6 eV off, no better than no change), and oxynitrides, the interface's own dipole and the other properties are unchecked.", "properties": {"barrier for holes": {"bar": "missed, with an error in a change of 0.63 eV, where 0.5 was allowed and predicting no change gives 1.03", "least_change_taken_as_resolved": "0.65 eV"}}, "failed": {"barrier for electrons": "an error in a change of 1.63 eV, against a bar of 0.50 and 1.60 for predicting no change"}}, "known_limit": "Against 12 measured cases on GaN and SiC, ten of this method's conduction edges were within about 0.8 eV, as often high as low. MgO's was about 3 eV too low, and that of an oxide of Al and Ti 1.5 eV too high. So a change in the barrier for electrons between insulators was no better than predicting none.", "caveats": ["By our own rule, a cell is partly crystallised if its cations' strongest Bragg peak is over half a perfect crystal's. Glassy ones have 0.15 to 0.4 of it, and some lie between.", "The hybrid's gaps of these glasses can miss those of real films by about 2 eV either way. Silica's is 9.9 eV against a measured 8.9 (Afanas'ev and Stesmans, 2000), and MgO's barriers on GaN are 2.3 eV for holes and 0.1 for electrons, against a measured 1.2 and 2.8 (Supardan and colleagues, 2019)."], "against_photoemission": "This very pair wasn't compared. In the check's SiO₂ on 4H-SiC, the insulator's conduction edge over the channel's valence edge is 0.13 eV above one group's measured value, and the barrier for holes is 0.88 eV above one group's measured value. This design may miss by another amount.", "quench_ps": 13.8, "partly_crystallised": false, "strongest_bragg_peak_of_the_cations": 0.256, "barriers_ev": {"electrons": 2.792, "holes": 3.362}, "r2scan_gap_at_one_k_point_ev": 1.887, "largest_force_left_ev_angstrom": 0.115, "structure_from_learned_potential": {"lattice_angstrom": [[9.228, 5.328, 0.0], [-9.228, 5.328, 0.0], [0.0, 0.0, 45.958]], "sites_fractional": [["Si", 0.9946, 0.5031, 0.596], ["Si", 0.1688, 0.8345, 0.596], ["Si", 0.9999, 0.004, 0.5969], ["Si", 0.1637, 0.33, 0.5969], ["Si", 0.3306, 0.6647, 0.5931], ["Si", 0.3388, 0.1703, 0.5953], ["Si", 0.4968, 0.5018, 0.5946], ["Si", 0.6631, 0.8301, 0.5984], ["Si", 0.497, 0.9969, 0.5953], ["Si", 0.6659, 0.3386, 0.5949], ["Si", 0.8307, 0.6685, 0.5937], ["Si", 0.8303, 0.1729, 0.599], ["C", 0.1639, 0.6666, 0.5822], ["C", 0.3329, 0.0005, 0.582], ["C", 0.1677, 0.167, 0.5827], ["C", 0.3266, 0.4968, 0.5817], ["C", 0.5002, 0.8322, 0.5819], ["C", 0.5004, 0.3368, 0.5815], ["C", 0.6655, 0.6698, 0.5818], ["C", 0.8295, 0.0021, 0.5852], ["C", 0.6636, 0.1674, 0.5838], ["C", 0.832, 0.5021, 0.5805], ["C", 0.0017, 0.8371, 0.5836], ["C", 0.9978, 0.335, 0.5841], ["Si", 0.1658, 0.6664, 0.5411], ["Si", 0.3331, 0.9999, 0.5412], ["Si", 0.1669, 0.1668, 0.5416], ["Si", 0.3315, 0.4989, 0.541], ["Si", 0.5008, 0.8332, 0.5411], ["Si", 0.5003, 0.3341, 0.5409], ["Si", 0.6664, 0.6676, 0.5412], ["Si", 0.8321, 0.0004, 0.5426], ["Si", 0.6664, 0.1666, 0.5419], ["Si", 0.833, 0.5001, 0.5405], ["Si", 0.0009, 0.8346, 0.5417], ["Si", 0.9994, 0.3334, 0.5421], ["C", 0.1667, 0.5, 0.5279], ["C", 0.3333, 0.8333, 0.5279], ["C", 0.1667, 1.0, 0.5279], ["C", 0.3333, 0.3333, 0.5279], ["C", 0.5, 0.6667, 0.5279], ["C", 0.5, 0.1667, 0.5279], ["C", 0.6667, 0.5, 0.5279], ["C", 0.8333, 0.8333, 0.5279], ["C", 0.6667, 1.0, 0.5279], ["C", 0.8333, 0.3333, 0.5279], ["C", 0.0, 0.6667, 0.5279], ["C", 0.0, 0.1667, 0.5279], ["Si", 0.1667, 0.5, 0.4867], ["Si", 0.3333, 0.8333, 0.4867], ["Si", 0.1667, 1.0, 0.4867], ["Si", 0.3333, 0.3333, 0.4867], ["Si", 0.5, 0.6667, 0.4867], ["Si", 0.5, 0.1667, 0.4867], ["Si", 0.6667, 0.5, 0.4867], ["Si", 0.8333, 0.8333, 0.4867], ["Si", 0.6667, 1.0, 0.4867], ["Si", 0.8333, 0.3333, 0.4867], ["Si", 0.0, 0.6667, 0.4867], ["Si", 0.0, 0.1667, 0.4867], ["C", 0.1667, 0.6667, 0.473], ["C", 0.3333, 0.0, 0.473], ["C", 0.1667, 0.1667, 0.473], ["C", 0.3333, 0.5, 0.473], ["C", 0.5, 0.8333, 0.473], ["C", 0.5, 0.3333, 0.473], ["C", 0.6667, 0.6667, 0.473], ["C", 0.8333, 0.0, 0.473], ["C", 0.6667, 0.1667, 0.473], ["C", 0.8333, 0.5, 0.473], ["C", 0.0, 0.8333, 0.473], ["C", 0.0, 0.3333, 0.473], ["Si", 0.1667, 0.6667, 0.4319], ["Si", 0.3333, 0.0, 0.4319], ["Si", 0.1667, 0.1667, 0.4319], ["Si", 0.3333, 0.5, 0.4319], ["Si", 0.5, 0.8333, 0.4319], ["Si", 0.5, 0.3333, 0.4319], ["Si", 0.6667, 0.6667, 0.4319], ["Si", 0.8333, 0.0, 0.4319], ["Si", 0.6667, 0.1667, 0.4319], ["Si", 0.8333, 0.5, 0.4319], ["Si", 0.0, 0.8333, 0.4319], ["Si", 0.0, 0.3333, 0.4319], ["C", 1.0, 0.5, 0.4183], ["C", 0.1667, 0.8333, 0.4183], ["C", 0.0, 0.0, 0.4183], ["C", 0.1667, 0.3333, 0.4183], ["C", 0.3333, 0.6667, 0.4183], ["C", 0.3333, 0.1667, 0.4183], ["C", 0.5, 0.5, 0.4183], ["C", 0.6667, 0.8333, 0.4183], ["C", 0.5, 1.0, 0.4183], ["C", 0.6667, 0.3333, 0.4183], ["C", 0.8333, 0.6667, 0.4183], ["C", 0.8333, 0.1667, 0.4183], ["Si", 1.0, 0.5, 0.3771], ["Si", 0.1667, 0.8333, 0.3771], ["Si", 0.0, 0.0, 0.3771], ["Si", 0.1667, 0.3333, 0.3771], ["Si", 0.3333, 0.6667, 0.3771], ["Si", 0.3333, 0.1667, 0.3771], ["Si", 0.5, 0.5, 0.3771], ["Si", 0.6667, 0.8333, 0.3771], ["Si", 0.5, 1.0, 0.3771], ["Si", 0.6667, 0.3333, 0.3771], ["Si", 0.8333, 0.6667, 0.3771], ["Si", 0.8333, 0.1667, 0.3771], ["C", 0.1667, 0.6667, 0.3634], ["C", 0.3333, 0.0, 0.3634], ["C", 0.1667, 0.1667, 0.3634], ["C", 0.3333, 0.5, 0.3634], ["C", 0.5, 0.8333, 0.3634], ["C", 0.5, 0.3333, 0.3634], ["C", 0.6667, 0.6667, 0.3634], ["C", 0.8333, 0.0, 0.3634], ["C", 0.6667, 0.1667, 0.3634], ["C", 0.8333, 0.5, 0.3634], ["C", 0.0, 0.8333, 0.3634], ["C", 0.0, 0.3333, 0.3634], ["H", 0.1667, 0.6667, 0.3401], ["H", 0.3333, 0.0, 0.3401], ["H", 0.1667, 0.1667, 0.3401], ["H", 0.3333, 0.5, 0.3401], ["H", 0.5, 0.8333, 0.3401], ["H", 0.5, 0.3333, 0.3401], ["H", 0.6667, 0.6667, 0.3401], ["H", 0.8333, 0.0, 0.3401], ["H", 0.6667, 0.1667, 0.3401], ["H", 0.8333, 0.5, 0.3401], ["H", 0.0, 0.8333, 0.3401], ["H", 0.0, 0.3333, 0.3401], ["Si", 0.0042, 0.5054, 0.999], ["Si", 0.1755, 0.8383, 0.0019], ["Si", 0.9986, 0.0035, 0.0011], ["Si", 0.1721, 0.3453, 0.9974], ["Si", 0.3361, 0.6724, 0.0006], ["Si", 0.3299, 0.1646, 0.9982], ["Si", 0.5136, 0.5173, 0.9964], ["Si", 0.6696, 0.841, 0.0016], ["Si", 0.504, 0.0057, 0.0026], ["Si", 0.6592, 0.3369, 0.9972], ["Si", 0.8479, 0.6781, 0.9999], ["Si", 0.8343, 0.1716, 0.0006], ["C", 0.1681, 0.669, 0.0146], ["C", 0.3382, 0.0067, 0.0148], ["C", 0.1676, 0.1738, 0.0115], ["C", 0.3411, 0.5066, 0.0123], ["C", 0.5011, 0.8365, 0.0149], ["C", 0.4963, 0.3391, 0.0113], ["C", 0.6768, 0.6761, 0.013], ["C", 0.8346, 0.0061, 0.015], ["C", 0.6695, 0.1763, 0.0138], ["C", 0.8333, 0.5021, 0.0112], ["C", 0.0089, 0.8418, 0.0149], ["C", 0.0031, 0.338, 0.0127], ["Si", 0.1666, 0.6666, 0.0552], ["Si", 0.3342, 0.0015, 0.0554], ["Si", 0.1673, 0.1687, 0.054], ["Si", 0.3351, 0.5006, 0.054], ["Si", 0.4997, 0.8333, 0.0554], ["Si", 0.4989, 0.3345, 0.0536], ["Si", 0.6681, 0.6679, 0.0544], ["Si", 0.8335, 0.001, 0.0554], ["Si", 0.6674, 0.1693, 0.0548], ["Si", 0.833, 0.4997, 0.0538], ["Si", 0.0013, 0.8345, 0.0553], ["Si", 0.0008, 0.3341, 0.0543], ["C", 0.1667, 0.5, 0.0684], ["C", 0.3333, 0.8333, 0.0684], ["C", 0.1667, 1.0, 0.0684], ["C", 0.3333, 0.3333, 0.0684], ["C", 0.5, 0.6667, 0.0684], ["C", 0.5, 0.1667, 0.0684], ["C", 0.6667, 0.5, 0.0684], ["C", 0.8333, 0.8333, 0.0684], ["C", 0.6667, 1.0, 0.0684], ["C", 0.8333, 0.3333, 0.0684], ["C", 0.0, 0.6667, 0.0684], ["C", 0.0, 0.1667, 0.0684], ["Si", 0.1667, 0.5, 0.1096], ["Si", 0.3333, 0.8333, 0.1096], ["Si", 0.1667, 1.0, 0.1096], ["Si", 0.3333, 0.3333, 0.1096], ["Si", 0.5, 0.6667, 0.1096], ["Si", 0.5, 0.1667, 0.1096], ["Si", 0.6667, 0.5, 0.1096], ["Si", 0.8333, 0.8333, 0.1096], ["Si", 0.6667, 1.0, 0.1096], ["Si", 0.8333, 0.3333, 0.1096], ["Si", 0.0, 0.6667, 0.1096], ["Si", 0.0, 0.1667, 0.1096], ["C", 0.1667, 0.6667, 0.1233], ["C", 0.3333, 0.0, 0.1233], ["C", 0.1667, 0.1667, 0.1233], ["C", 0.3333, 0.5, 0.1233], ["C", 0.5, 0.8333, 0.1233], ["C", 0.5, 0.3333, 0.1233], ["C", 0.6667, 0.6667, 0.1233], ["C", 0.8333, 0.0, 0.1233], ["C", 0.6667, 0.1667, 0.1233], ["C", 0.8333, 0.5, 0.1233], ["C", 0.0, 0.8333, 0.1233], ["C", 0.0, 0.3333, 0.1233], ["Si", 0.1667, 0.6667, 0.1644], ["Si", 0.3333, 0.0, 0.1644], ["Si", 0.1667, 0.1667, 0.1644], ["Si", 0.3333, 0.5, 0.1644], ["Si", 0.5, 0.8333, 0.1644], ["Si", 0.5, 0.3333, 0.1644], ["Si", 0.6667, 0.6667, 0.1644], ["Si", 0.8333, 0.0, 0.1644], ["Si", 0.6667, 0.1667, 0.1644], ["Si", 0.8333, 0.5, 0.1644], ["Si", 0.0, 0.8333, 0.1644], ["Si", 0.0, 0.3333, 0.1644], ["C", 1.0, 0.5, 0.1779], ["C", 0.1667, 0.8333, 0.1779], ["C", 0.0, 0.0, 0.1779], ["C", 0.1667, 0.3333, 0.1779], ["C", 0.3333, 0.6667, 0.1779], ["C", 0.3333, 0.1667, 0.1779], ["C", 0.5, 0.5, 0.1779], ["C", 0.6667, 0.8333, 0.1779], ["C", 0.5, 1.0, 0.1779], ["C", 0.6667, 0.3333, 0.1779], ["C", 0.8333, 0.6667, 0.1779], ["C", 0.8333, 0.1667, 0.1779], ["Si", 1.0, 0.5, 0.2191], ["Si", 0.1667, 0.8333, 0.2191], ["Si", 0.0, 0.0, 0.2191], ["Si", 0.1667, 0.3333, 0.2191], ["Si", 0.3333, 0.6667, 0.2191], ["Si", 0.3333, 0.1667, 0.2191], ["Si", 0.5, 0.5, 0.2191], ["Si", 0.6667, 0.8333, 0.2191], ["Si", 0.5, 1.0, 0.2191], ["Si", 0.6667, 0.3333, 0.2191], ["Si", 0.8333, 0.6667, 0.2191], ["Si", 0.8333, 0.1667, 0.2191], ["C", 0.1667, 0.6667, 0.2329], ["C", 0.3333, 0.0, 0.2329], ["C", 0.1667, 0.1667, 0.2329], ["C", 0.3333, 0.5, 0.2329], ["C", 0.5, 0.8333, 0.2329], ["C", 0.5, 0.3333, 0.2329], ["C", 0.6667, 0.6667, 0.2329], ["C", 0.8333, 0.0, 0.2329], ["C", 0.6667, 0.1667, 0.2329], ["C", 0.8333, 0.5, 0.2329], ["C", 0.0, 0.8333, 0.2329], ["C", 0.0, 0.3333, 0.2329], ["H", 0.1667, 0.6667, 0.2561], ["H", 0.3333, 0.0, 0.2561], ["H", 0.1667, 0.1667, 0.2561], ["H", 0.3333, 0.5, 0.2561], ["H", 0.5, 0.8333, 0.2561], ["H", 0.5, 0.3333, 0.2561], ["H", 0.6667, 0.6667, 0.2561], ["H", 0.8333, 0.0, 0.2561], ["H", 0.6667, 0.1667, 0.2561], ["H", 0.8333, 0.5, 0.2561], ["H", 0.0, 0.8333, 0.2561], ["H", 0.0, 0.3333, 0.2561], ["Si", 0.7913, 0.866, 0.7274], ["Si", 0.8259, 0.8835, 0.8416], ["O", 0.4735, 0.7387, 0.7255], ["O", 0.2551, 0.9686, 0.864], ["Be", 0.3323, 0.94, 0.6972], ["Si", 0.4896, 0.952, 0.794], ["O", 0.6023, 0.462, 0.7649], ["O", 0.5227, 0.0062, 0.9674], ["O", 0.6372, 0.8024, 0.6343], ["O", 0.4804, 0.5139, 0.6285], ["Si", 0.6636, 0.0038, 0.9537], ["O", 0.2866, 0.411, 0.7073], ["O", 0.8894, 0.7038, 0.9654], ["O", 0.4743, 0.1924, 0.8351], ["O", 0.6853, 0.3651, 0.6302], ["O", 0.1851, 0.565, 0.9155], ["O", 0.4226, 0.0995, 0.68], ["O", 0.6539, 0.0713, 0.7875], ["O", 0.1761, 0.3791, 0.9618], ["Si", 0.1028, 0.9685, 0.7331], ["O", 0.9668, 0.1674, 0.6763], ["O", 0.9211, 0.222, 0.7881], ["O", 0.733, 0.8732, 0.6956], ["O", 0.3432, 0.2949, 0.7545], ["Si", 0.5807, 0.3519, 0.9285], ["O", 0.2155, 0.92, 0.7196], ["O", 0.9451, 0.873, 0.7199], ["Si", 0.5664, 0.1271, 0.7011], ["Si", 0.3613, 0.3512, 0.8845], ["Si", 0.5175, 0.3609, 0.8328], ["Si", 0.4443, 0.429, 0.7751], ["O", 0.4202, 0.9317, 0.8255], ["O", 0.2443, 0.2023, 0.8671], ["Si", 0.2732, 0.5943, 0.8844], ["O", 0.2826, 0.4458, 0.8827], ["Be", 0.5665, 0.7629, 0.8831], ["O", 0.0941, 0.9167, 0.9262], ["Si", 0.0405, 0.3827, 0.7782], ["O", 0.6239, 0.3306, 0.9622], ["O", 0.8267, 0.736, 0.8323], ["O", 0.7983, 0.5282, 0.6766], ["O", 0.1658, 0.5975, 0.8584], ["O", 0.6167, 0.2412, 0.9117], ["Si", 0.5353, 0.0682, 0.9078], ["Si", 0.8424, 0.2089, 0.6704], ["O", 0.7999, 0.7946, 0.9259], ["O", 0.4165, 0.381, 0.8087], ["O", 0.102, 0.9183, 0.7667], ["O", 0.6354, 0.0028, 0.9195], ["Be", 0.6532, 0.7902, 0.6699], ["O", 0.3712, 0.9944, 0.9205], ["O", 0.1877, 0.0224, 0.8168], ["O", 0.0024, 0.0194, 0.6324], ["O", 0.1313, 0.1287, 0.7271], ["O", 0.368, 0.1795, 0.63], ["Si", 0.1984, 0.9175, 0.7936], ["Be", 0.4248, 0.7268, 0.6954], ["O", 0.6442, 0.2891, 0.7129], ["Si", 0.6463, 0.6386, 0.93], ["O", 0.3611, 0.9754, 0.776], ["O", 0.4673, 0.9923, 0.722], ["O", 0.4855, 0.6475, 0.6755], ["Si", 0.3372, 0.8232, 0.644], ["Si", 0.7557, 0.5929, 0.7547], ["O", 0.9697, 0.5139, 0.6313], ["O", 0.153, 0.7429, 0.8012], ["O", 0.8319, 0.5433, 0.73], ["Si", 0.7997, 0.0533, 0.7845], ["O", 0.978, 0.986, 0.966], ["Si", 0.3726, 0.2123, 0.6647], ["O", 0.4016, 0.5529, 0.7685], ["Si", 0.0804, 0.1607, 0.654], ["Be", 0.1169, 0.6457, 0.7691], ["O", 0.8606, 0.6463, 0.7828], ["Si", 0.1038, 0.5932, 0.827], ["Si", 0.8226, 0.5151, 0.643], ["O", 0.6902, 0.5179, 0.9201], ["O", 0.3432, 0.8098, 0.6791], ["Si", 0.1622, 0.0441, 0.8524], ["O", 0.2005, 0.8452, 0.9668], ["O", 0.3078, 0.1251, 0.963], ["O", 0.543, 0.6554, 0.9082], ["O", 0.1952, 0.8262, 0.6318], ["O", 0.8891, 0.3593, 0.6886], ["O", 0.2014, 0.1448, 0.6717], ["O", 0.5536, 0.5592, 0.9616], ["Si", 0.1795, 0.5289, 0.9495], ["O", 0.4693, 0.3708, 0.6764], ["O", 0.829, 0.1962, 0.6345], ["Si", 0.4027, 0.6954, 0.7565], ["O", 0.5337, 0.0459, 0.8735], ["O", 0.5033, 0.4237, 0.8634], ["O", 0.3415, 0.6789, 0.6301], ["O", 0.8023, 0.986, 0.752], ["O", 0.6638, 0.8611, 0.9661], ["O", 0.4151, 0.7431, 0.878], ["Si", 0.9431, 0.8492, 0.9448], ["Si", 0.222, 0.3009, 0.7343], ["O", 0.828, 0.658, 0.6292], ["O", 0.811, 0.1473, 0.965], ["O", 0.0307, 0.5142, 0.9637], ["O", 0.678, 0.1002, 0.682], ["O", 0.3222, 0.6628, 0.9651], ["O", 0.4818, 0.8062, 0.7831], ["O", 0.7096, 0.7074, 0.7428], ["O", 0.6982, 0.8504, 0.8627], ["O", 0.8157, 0.9605, 0.8106], ["O", 0.1301, 0.3514, 0.7539], ["Be", 0.4781, 0.6421, 0.6416], ["O", 0.1315, 0.4822, 0.807], ["Si", 0.4187, 0.0366, 0.8508], ["Si", 0.2492, 0.9759, 0.9433], ["Si", 0.8266, 0.6021, 0.8172], ["O", 0.9973, 0.4934, 0.7642], ["O", 0.9913, 0.9825, 0.8551], ["O", 0.9418, 0.5616, 0.8306], ["Si", 0.7971, 0.4312, 0.7038], ["Be", 0.3268, 0.9024, 0.743], ["O", 0.2602, 0.7227, 0.7508], ["Be", 0.4182, 0.4724, 0.6879], ["O", 0.1526, 0.3058, 0.6326], ["O", 0.419, 0.3194, 0.9155], ["O", 0.4774, 0.9668, 0.6308], ["O", 0.6794, 0.4521, 0.8211]]}, "structure_after_r2scan": {"lattice_angstrom": [[9.228, 5.328, 0.0], [-9.228, 5.328, 0.0], [0.0, 0.0, 45.958]], "sites_fractional": [["Si", 0.9941, 0.4989, 0.5962], ["Si", 0.1683, 0.8305, 0.5965], ["Si", 0.9992, 0.9993, 0.5969], ["Si", 0.1628, 0.3254, 0.5973], ["Si", 0.3299, 0.6607, 0.5932], ["Si", 0.3383, 0.1659, 0.5956], ["Si", 0.4955, 0.4965, 0.5949], ["Si", 0.6615, 0.8248, 0.5988], ["Si", 0.4962, 0.9932, 0.5957], ["Si", 0.665, 0.3343, 0.5952], ["Si", 0.8298, 0.6642, 0.5946], ["Si", 0.8296, 0.1679, 0.5991], ["C", 0.1633, 0.6629, 0.5824], ["C", 0.3321, 0.9968, 0.5822], ["C", 0.1675, 0.1633, 0.5829], ["C", 0.3259, 0.4932, 0.5819], ["C", 0.4996, 0.8289, 0.5821], ["C", 0.4996, 0.3327, 0.5817], ["C", 0.6648, 0.6654, 0.5822], ["C", 0.8288, 0.9979, 0.5854], ["C", 0.6631, 0.1637, 0.584], ["C", 0.8314, 0.4987, 0.5808], ["C", 0.0006, 0.8327, 0.5839], ["C", 0.9974, 0.3314, 0.5843], ["Si", 0.1655, 0.6657, 0.5412], ["Si", 0.3329, 0.9993, 0.5413], ["Si", 0.1671, 0.1662, 0.5417], ["Si", 0.3312, 0.4981, 0.5411], ["Si", 0.5009, 0.8327, 0.5413], ["Si", 0.5002, 0.3335, 0.5411], ["Si", 0.6663, 0.6668, 0.5414], ["Si", 0.8317, 0.9994, 0.5426], ["Si", 0.6661, 0.1659, 0.542], ["Si", 0.8328, 0.4996, 0.5407], ["Si", 0.0008, 0.8337, 0.5419], ["Si", 0.9995, 0.3329, 0.5422], ["C", 0.1667, 0.5, 0.5279], ["C", 0.3333, 0.8333, 0.5279], ["C", 0.1667, 1.0, 0.5279], ["C", 0.3333, 0.3333, 0.5279], ["C", 0.5, 0.6667, 0.5279], ["C", 0.5, 0.1667, 0.5279], ["C", 0.6667, 0.5, 0.5279], ["C", 0.8333, 0.8333, 0.5279], ["C", 0.6667, 1.0, 0.5279], ["C", 0.8333, 0.3333, 0.5279], ["C", 0.0, 0.6667, 0.5279], ["C", 0.0, 0.1667, 0.5279], ["Si", 0.1667, 0.5, 0.4867], ["Si", 0.3333, 0.8333, 0.4867], ["Si", 0.1667, 1.0, 0.4867], ["Si", 0.3333, 0.3333, 0.4867], ["Si", 0.5, 0.6667, 0.4867], ["Si", 0.5, 0.1667, 0.4867], ["Si", 0.6667, 0.5, 0.4867], ["Si", 0.8333, 0.8333, 0.4867], ["Si", 0.6667, 1.0, 0.4867], ["Si", 0.8333, 0.3333, 0.4867], ["Si", 0.0, 0.6667, 0.4867], ["Si", 0.0, 0.1667, 0.4867], ["C", 0.1667, 0.6667, 0.473], ["C", 0.3333, 0.0, 0.473], ["C", 0.1667, 0.1667, 0.473], ["C", 0.3333, 0.5, 0.473], ["C", 0.5, 0.8333, 0.473], ["C", 0.5, 0.3333, 0.473], ["C", 0.6667, 0.6667, 0.473], ["C", 0.8333, 0.0, 0.473], ["C", 0.6667, 0.1667, 0.473], ["C", 0.8333, 0.5, 0.473], ["C", 0.0, 0.8333, 0.473], ["C", 0.0, 0.3333, 0.473], ["Si", 0.1667, 0.6667, 0.4319], ["Si", 0.3333, 0.0, 0.4319], ["Si", 0.1667, 0.1667, 0.4319], ["Si", 0.3333, 0.5, 0.4319], ["Si", 0.5, 0.8333, 0.4319], ["Si", 0.5, 0.3333, 0.4319], ["Si", 0.6667, 0.6667, 0.4319], ["Si", 0.8333, 0.0, 0.4319], ["Si", 0.6667, 0.1667, 0.4319], ["Si", 0.8333, 0.5, 0.4319], ["Si", 0.0, 0.8333, 0.4319], ["Si", 0.0, 0.3333, 0.4319], ["C", 1.0, 0.5, 0.4183], ["C", 0.1667, 0.8333, 0.4183], ["C", 0.0, 0.0, 0.4183], ["C", 0.1667, 0.3333, 0.4183], ["C", 0.3333, 0.6667, 0.4183], ["C", 0.3333, 0.1667, 0.4183], ["C", 0.5, 0.5, 0.4183], ["C", 0.6667, 0.8333, 0.4183], ["C", 0.5, 1.0, 0.4183], ["C", 0.6667, 0.3333, 0.4183], ["C", 0.8333, 0.6667, 0.4183], ["C", 0.8333, 0.1667, 0.4183], ["Si", 1.0, 0.5, 0.3771], ["Si", 0.1667, 0.8333, 0.3771], ["Si", 0.0, 0.0, 0.3771], ["Si", 0.1667, 0.3333, 0.3771], ["Si", 0.3333, 0.6667, 0.3771], ["Si", 0.3333, 0.1667, 0.3771], ["Si", 0.5, 0.5, 0.3771], ["Si", 0.6667, 0.8333, 0.3771], ["Si", 0.5, 1.0, 0.3771], ["Si", 0.6667, 0.3333, 0.3771], ["Si", 0.8333, 0.6667, 0.3771], ["Si", 0.8333, 0.1667, 0.3771], ["C", 0.1667, 0.6667, 0.3634], ["C", 0.3333, 0.0, 0.3634], ["C", 0.1667, 0.1667, 0.3634], ["C", 0.3333, 0.5, 0.3634], ["C", 0.5, 0.8333, 0.3634], ["C", 0.5, 0.3333, 0.3634], ["C", 0.6667, 0.6667, 0.3634], ["C", 0.8333, 0.0, 0.3634], ["C", 0.6667, 0.1667, 0.3634], ["C", 0.8333, 0.5, 0.3634], ["C", 0.0, 0.8333, 0.3634], ["C", 0.0, 0.3333, 0.3634], ["H", 0.1667, 0.6667, 0.3401], ["H", 0.3333, 0.0, 0.3401], ["H", 0.1667, 0.1667, 0.3401], ["H", 0.3333, 0.5, 0.3401], ["H", 0.5, 0.8333, 0.3401], ["H", 0.5, 0.3333, 0.3401], ["H", 0.6667, 0.6667, 0.3401], ["H", 0.8333, 0.0, 0.3401], ["H", 0.6667, 0.1667, 0.3401], ["H", 0.8333, 0.5, 0.3401], ["H", 0.0, 0.8333, 0.3401], ["H", 0.0, 0.3333, 0.3401], ["Si", 0.0032, 0.5017, 0.9991], ["Si", 0.1738, 0.8349, 0.002], ["Si", 0.9965, 0.9991, 0.0012], ["Si", 0.1706, 0.3402, 0.9982], ["Si", 0.334, 0.6682, 0.0007], ["Si", 0.3282, 0.1603, 0.9985], ["Si", 0.5117, 0.5127, 0.9971], ["Si", 0.668, 0.8371, 0.002], ["Si", 0.5027, 0.002, 0.0028], ["Si", 0.6578, 0.3319, 0.9975], ["Si", 0.846, 0.6742, 0.0002], ["Si", 0.8329, 0.1678, 0.0008], ["C", 0.1668, 0.6661, 0.0147], ["C", 0.3372, 0.0032, 0.0149], ["C", 0.166, 0.1695, 0.0117], ["C", 0.3398, 0.5033, 0.0127], ["C", 0.4991, 0.8327, 0.015], ["C", 0.4952, 0.3352, 0.0114], ["C", 0.6754, 0.6727, 0.0133], ["C", 0.8338, 0.003, 0.0152], ["C", 0.6683, 0.1728, 0.014], ["C", 0.8321, 0.4985, 0.0112], ["C", 0.0075, 0.8385, 0.015], ["C", 0.0015, 0.3344, 0.0129], ["Si", 0.1664, 0.6662, 0.0551], ["Si", 0.3341, 0.0009, 0.0553], ["Si", 0.1668, 0.1678, 0.054], ["Si", 0.335, 0.5001, 0.054], ["Si", 0.4992, 0.8324, 0.0554], ["Si", 0.4984, 0.3336, 0.0536], ["Si", 0.6681, 0.6675, 0.0545], ["Si", 0.8334, 0.0005, 0.0554], ["Si", 0.6672, 0.1687, 0.0548], ["Si", 0.8328, 0.4989, 0.0537], ["Si", 0.0012, 0.8341, 0.0553], ["Si", 0.0002, 0.3333, 0.0543], ["C", 0.1667, 0.5, 0.0684], ["C", 0.3333, 0.8333, 0.0684], ["C", 0.1667, 1.0, 0.0684], ["C", 0.3333, 0.3333, 0.0684], ["C", 0.5, 0.6667, 0.0684], ["C", 0.5, 0.1667, 0.0684], ["C", 0.6667, 0.5, 0.0684], ["C", 0.8333, 0.8333, 0.0684], ["C", 0.6667, 1.0, 0.0684], ["C", 0.8333, 0.3333, 0.0684], ["C", 0.0, 0.6667, 0.0684], ["C", 0.0, 0.1667, 0.0684], ["Si", 0.1667, 0.5, 0.1096], ["Si", 0.3333, 0.8333, 0.1096], ["Si", 0.1667, 1.0, 0.1096], ["Si", 0.3333, 0.3333, 0.1096], ["Si", 0.5, 0.6667, 0.1096], ["Si", 0.5, 0.1667, 0.1096], ["Si", 0.6667, 0.5, 0.1096], ["Si", 0.8333, 0.8333, 0.1096], ["Si", 0.6667, 1.0, 0.1096], ["Si", 0.8333, 0.3333, 0.1096], ["Si", 0.0, 0.6667, 0.1096], ["Si", 0.0, 0.1667, 0.1096], ["C", 0.1667, 0.6667, 0.1233], ["C", 0.3333, 0.0, 0.1233], ["C", 0.1667, 0.1667, 0.1233], ["C", 0.3333, 0.5, 0.1233], ["C", 0.5, 0.8333, 0.1233], ["C", 0.5, 0.3333, 0.1233], ["C", 0.6667, 0.6667, 0.1233], ["C", 0.8333, 0.0, 0.1233], ["C", 0.6667, 0.1667, 0.1233], ["C", 0.8333, 0.5, 0.1233], ["C", 0.0, 0.8333, 0.1233], ["C", 0.0, 0.3333, 0.1233], ["Si", 0.1667, 0.6667, 0.1644], ["Si", 0.3333, 0.0, 0.1644], ["Si", 0.1667, 0.1667, 0.1644], ["Si", 0.3333, 0.5, 0.1644], ["Si", 0.5, 0.8333, 0.1644], ["Si", 0.5, 0.3333, 0.1644], ["Si", 0.6667, 0.6667, 0.1644], ["Si", 0.8333, 0.0, 0.1644], ["Si", 0.6667, 0.1667, 0.1644], ["Si", 0.8333, 0.5, 0.1644], ["Si", 0.0, 0.8333, 0.1644], ["Si", 0.0, 0.3333, 0.1644], ["C", 1.0, 0.5, 0.1779], ["C", 0.1667, 0.8333, 0.1779], ["C", 0.0, 0.0, 0.1779], ["C", 0.1667, 0.3333, 0.1779], ["C", 0.3333, 0.6667, 0.1779], ["C", 0.3333, 0.1667, 0.1779], ["C", 0.5, 0.5, 0.1779], ["C", 0.6667, 0.8333, 0.1779], ["C", 0.5, 1.0, 0.1779], ["C", 0.6667, 0.3333, 0.1779], ["C", 0.8333, 0.6667, 0.1779], ["C", 0.8333, 0.1667, 0.1779], ["Si", 1.0, 0.5, 0.2191], ["Si", 0.1667, 0.8333, 0.2191], ["Si", 0.0, 0.0, 0.2191], ["Si", 0.1667, 0.3333, 0.2191], ["Si", 0.3333, 0.6667, 0.2191], ["Si", 0.3333, 0.1667, 0.2191], ["Si", 0.5, 0.5, 0.2191], ["Si", 0.6667, 0.8333, 0.2191], ["Si", 0.5, 1.0, 0.2191], ["Si", 0.6667, 0.3333, 0.2191], ["Si", 0.8333, 0.6667, 0.2191], ["Si", 0.8333, 0.1667, 0.2191], ["C", 0.1667, 0.6667, 0.2329], ["C", 0.3333, 0.0, 0.2329], ["C", 0.1667, 0.1667, 0.2329], ["C", 0.3333, 0.5, 0.2329], ["C", 0.5, 0.8333, 0.2329], ["C", 0.5, 0.3333, 0.2329], ["C", 0.6667, 0.6667, 0.2329], ["C", 0.8333, 0.0, 0.2329], ["C", 0.6667, 0.1667, 0.2329], ["C", 0.8333, 0.5, 0.2329], ["C", 0.0, 0.8333, 0.2329], ["C", 0.0, 0.3333, 0.2329], ["H", 0.1667, 0.6667, 0.2561], ["H", 0.3333, 0.0, 0.2561], ["H", 0.1667, 0.1667, 0.2561], ["H", 0.3333, 0.5, 0.2561], ["H", 0.5, 0.8333, 0.2561], ["H", 0.5, 0.3333, 0.2561], ["H", 0.6667, 0.6667, 0.2561], ["H", 0.8333, 0.0, 0.2561], ["H", 0.6667, 0.1667, 0.2561], ["H", 0.8333, 0.5, 0.2561], ["H", 0.0, 0.8333, 0.2561], ["H", 0.0, 0.3333, 0.2561], ["Si", 0.7829, 0.8335, 0.7278], ["Si", 0.8147, 0.8443, 0.8421], ["O", 0.4686, 0.7194, 0.7261], ["O", 0.2439, 0.9293, 0.8648], ["Be", 0.3287, 0.9226, 0.6976], ["Si", 0.4759, 0.909, 0.7951], ["O", 0.591, 0.4267, 0.7642], ["O", 0.5218, 0.001, 0.9676], ["O", 0.6331, 0.7918, 0.6348], ["O", 0.477, 0.5028, 0.629], ["Si", 0.6619, 0.9977, 0.9539], ["O", 0.2808, 0.3832, 0.7084], ["O", 0.8876, 0.6976, 0.9656], ["O", 0.4536, 0.1509, 0.8338], ["O", 0.6846, 0.359, 0.6306], ["O", 0.185, 0.5433, 0.9154], ["O", 0.418, 0.0836, 0.6806], ["O", 0.641, 0.0248, 0.7887], ["O", 0.1748, 0.3699, 0.9626], ["Si", 0.0931, 0.934, 0.7332], ["O", 0.9641, 0.1521, 0.6764], ["O", 0.9074, 0.1843, 0.7893], ["O", 0.7287, 0.8481, 0.696], ["O", 0.3292, 0.2549, 0.7547], ["Si", 0.5784, 0.3377, 0.9286], ["O", 0.2084, 0.8893, 0.7198], ["O", 0.9344, 0.8347, 0.7208], ["Si", 0.5624, 0.1084, 0.7013], ["Si", 0.3506, 0.3169, 0.8844], ["Si", 0.5032, 0.3211, 0.8319], ["Si", 0.4326, 0.3924, 0.7743], ["O", 0.4092, 0.892, 0.8267], ["O", 0.2312, 0.1622, 0.8687], ["Si", 0.2651, 0.5628, 0.8837], ["O", 0.274, 0.4134, 0.8824], ["Be", 0.5559, 0.7362, 0.8827], ["O", 0.0903, 0.9097, 0.9264], ["Si", 0.0269, 0.3429, 0.7783], ["O", 0.619, 0.318, 0.9625], ["O", 0.804, 0.6897, 0.8343], ["O", 0.8007, 0.5155, 0.6774], ["O", 0.1514, 0.5584, 0.8582], ["O", 0.6176, 0.23, 0.9114], ["Si", 0.5323, 0.0566, 0.908], ["Si", 0.839, 0.1925, 0.6704], ["O", 0.7934, 0.7823, 0.9261], ["O", 0.4064, 0.3485, 0.8081], ["O", 0.0934, 0.8838, 0.7668], ["O", 0.6317, 0.9912, 0.9198], ["Be", 0.6504, 0.7718, 0.6696], ["O", 0.3688, 0.9884, 0.9209], ["O", 0.1727, 0.9787, 0.8177], ["O", 0.0024, 0.0106, 0.6324], ["O", 0.12, 0.0931, 0.7263], ["O", 0.3696, 0.1702, 0.6302], ["Si", 0.1865, 0.8783, 0.7938], ["Be", 0.423, 0.7125, 0.6956], ["O", 0.6411, 0.2705, 0.713], ["Si", 0.6405, 0.6252, 0.9304], ["O", 0.3508, 0.9365, 0.7767], ["O", 0.4631, 0.9742, 0.7224], ["O", 0.4788, 0.63, 0.6758], ["Si", 0.337, 0.8158, 0.6442], ["Si", 0.7444, 0.5614, 0.7551], ["O", 0.9698, 0.5081, 0.6317], ["O", 0.1414, 0.7038, 0.801], ["O", 0.8294, 0.5193, 0.731], ["Si", 0.7905, 0.0143, 0.7854], ["O", 0.9728, 0.9771, 0.9661], ["Si", 0.3719, 0.1994, 0.6648], ["O", 0.3883, 0.5146, 0.7667], ["Si", 0.0802, 0.1512, 0.6538], ["Be", 0.105, 0.6076, 0.7685], ["O", 0.8451, 0.6127, 0.7838], ["Si", 0.0905, 0.5548, 0.8268], ["Si", 0.8226, 0.5079, 0.6434], ["O", 0.6845, 0.5045, 0.9206], ["O", 0.3438, 0.7976, 0.6791], ["Si", 0.1508, 0.0045, 0.8533], ["O", 0.1989, 0.8401, 0.967], ["O", 0.3028, 0.1179, 0.9634], ["O", 0.5333, 0.6373, 0.909], ["O", 0.1955, 0.8206, 0.6322], ["O", 0.8864, 0.3416, 0.6889], ["O", 0.2011, 0.1348, 0.6715], ["O", 0.5523, 0.5514, 0.9623], ["Si", 0.1777, 0.5174, 0.9497], ["O", 0.4699, 0.3568, 0.6772], ["O", 0.8263, 0.1848, 0.6347], ["Si", 0.3901, 0.6594, 0.7562], ["O", 0.5264, 0.0252, 0.874], ["O", 0.4901, 0.3828, 0.8628], ["O", 0.3397, 0.671, 0.6303], ["O", 0.796, 0.9518, 0.7526], ["O", 0.6621, 0.8557, 0.9665], ["O", 0.4046, 0.7108, 0.8756], ["Si", 0.9382, 0.8412, 0.9448], ["Si", 0.211, 0.2655, 0.7341], ["O", 0.8264, 0.6508, 0.6301], ["O", 0.8082, 0.142, 0.9652], ["O", 0.0306, 0.5071, 0.9638], ["O", 0.6751, 0.0819, 0.6823], ["O", 0.3185, 0.6543, 0.9652], ["O", 0.4603, 0.7593, 0.7846], ["O", 0.6967, 0.6745, 0.7431], ["O", 0.69, 0.8228, 0.8631], ["O", 0.8105, 0.921, 0.8107], ["O", 0.1143, 0.3079, 0.7541], ["Be", 0.4717, 0.6297, 0.6418], ["O", 0.118, 0.4432, 0.807], ["Si", 0.4065, 0.0, 0.851], ["Si", 0.2457, 0.9701, 0.9435], ["Si", 0.8107, 0.562, 0.8179], ["O", 0.9856, 0.4547, 0.7641], ["O", 0.9795, 0.9385, 0.8561], ["O", 0.9299, 0.526, 0.8307], ["Si", 0.7944, 0.4127, 0.7039], ["Be", 0.3201, 0.8712, 0.7431], ["O", 0.2477, 0.6866, 0.7503], ["Be", 0.4122, 0.4531, 0.6886], ["O", 0.1503, 0.2979, 0.633], ["O", 0.4139, 0.2982, 0.9159], ["O", 0.4766, 0.9601, 0.6312], ["O", 0.6667, 0.4078, 0.8208]]}, "definitions": "The barrier for holes is the channel's valence edge less the insulator's, and that for electrons is the insulator's conduction edge less the channel's. By our own rule, the glass's valence edge passes over one filled level for every 20 anions, which in oxides usually puts it 0.2 to 0.7 eV under the highest, and with nitrogen can put it further. Its conduction edge passes over up to as many empty levels that are spread over fewer than ten atoms.", "run_times": ["r²SCAN and HSE06 on the channel's crystal (8 atoms): 8 s on 16 vCPUs (Intel Xeon).", "melt, quench and vibrations of the glass with PET-MAD, 6 runs (126 atoms): 2,245 to 2,468 s each on 4 vCPUs (AMD EPYC).", "r²SCAN relaxation of the glass in the DFT code, 6 runs (126 atoms): 110 to 371 s each on 16 vCPUs (AMD EPYC).", "levels of the glass in the DFT code, once with HSE06 and twice with dielectric-dependent PBE0, 6 runs (126 atoms): 200 to 376 s each on 16 vCPUs (AMD EPYC, Intel Xeon).", "melt and quench of the insulator on the channel with PET-MAD, 10 runs (292 atoms): 697 to 2,661 s each on 16 vCPUs (AMD EPYC, Intel Xeon).", "r²SCAN relaxation of the stack in the DFT code, 10 runs (388 atoms): 176 to 300 s each on 16 vCPUs (AMD EPYC, Intel Xeon)."]}